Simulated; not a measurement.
{"formula": "Sr3Ga3Ge2TaO14", "space_group": "P321", "property": "band gap", "method": {"name": "HSE06, without phonons or spin–orbit coupling, but for the values that name the coupling", "program": "dft", "known_error": "In our tests on 35 oxides of early transition metals to which it gave over 4 eV, HSE06's gap was always wider than the measured one, mostly an edge of absorption, by 1.0 eV on average."}, "notes": ["HSE06's band edges were sought on its k-mesh, at points where the ground state's bands lie at or near their edges, and where its own levels pointed to a narrower gap. So a place that symmetry doesn't fix is usually taken from those bands, and is only rough.", "The change that spin–orbit coupling makes to the gap is from HSE06 made self-consistent with it.", "Coordinates of k are in the reciprocal axes of the conventional cell."], "structure": {"cell": {"a": 8.396, "c": 5.117}, "sites": [["Sr", "3e", 0.4247, 0, 0], ["Ga", "3f", 0.7516, 0, 0.5], ["Ge", "2d", "1/3", "2/3", 0.4689], ["Ta", "1a", 0, 0, 0], ["O", "2d", "1/3", "2/3", 0.804], ["O", "6g", 0.0905, 0.2183, 0.7674], ["O", "6g", 0.1588, 0.695, 0.3204]], "relaxed_in": "r²SCAN", "starting_structure": "a calculated one from the Materials Cloud three-dimensional crystals database, as copied in the data set Massive Atomic Diversity"}, "values": {"band_gap_eV": 5.38, "gap_type": "indirect", "valence_top_at": "near k = (0, 0, 0.38)", "conduction_bottom_at": "Γ", "least_direct_gap_eV": 5.45, "least_direct_gap_at": "Γ", "band_gap_with_spin_orbit_eV": 5.37, "least_direct_gap_with_spin_orbit_eV": 5.44}, "ground_state": {"method": "r²SCAN", "program": "dft", "energy_above_hull_meV_per_atom": 0, "band_gap_eV": 4.28, "band_gap_with_spin_orbit_eV": 4.27, "magnetic_order": "none"}, "run_times": {"this_property": ["HSE06 single point with band energies, 2 runs (23 atoms): 35 s (16 k-points, bands at 1 k-point) and 68 s (36 k-points, bands at 3 k-points) on 16 vCPUs (AMD EPYC).", "HSE06+SOC single point with band energies (23 atoms, 16 k-points, bands at 1 k-point): 1.9 min on 32 vCPUs (AMD EPYC).", "Together these used 89 vCPU-minutes."]}}